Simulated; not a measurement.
{"what": "Modifying a surface, as before an etch: added N, on bare Ir(100)", "coverage": "4 N atoms in the cell, which is 3.4 per nm², or 1/4 for each (1×1) cell of the unreconstructed face", "series": "The coverage changes, through 1, 4, 8, 12 and 16 in the cell.", "method": "Plane-wave PAW DFT in our DFT code, with a smooth cutoff centred on 570 eV, a Γ-centred 3×3 mesh, a dipole correction, and Gaussian smearing of 0.2 eV, extrapolated to zero. Slabs and gases were relaxed in r²SCAN+rVV10. RPBE and rev-vdW-DF2 are single points on the r²SCAN+rVV10 structures and lattice, and of those only rev-vdW-DF2 has dispersion. The cell keeps the untreated lattice, so a modified layer can be strained. Energies have no zero-point, thermal or spin–orbit terms, and none is a barrier. Each slab's energy had a search for lower electronic states, spin-polarised ones included. Each gas is the lowest of a few shapes, in each functional's own lowest spin, which needn't be the measured ground state.", "starting_surface": "Ir₈₀, over 117.6 Å². The slab was cut from the bulk crystal, with 5 atomic layers. The lowest 2 are held at the bulk's places. It lacks any reconstruction that needs a larger cell or another number of atoms, which the real clean face can have.", "search": "Basin hopping with short anneals, on the learned potentials PET-MAD-XS and PET-MAD-S (1.6), which have no spin, tried 8,309 structures, with the added atoms on the surface, in its bonds and beneath it. From the lowest, 200 more were tried on another learned potential. The lowest structures on like materials and with other added elements were also tried here, first on a learned potential. The surface's own atoms could move, but none was added or lost. A structure didn't count if a molecule had come off, if two like added atoms had bonded, if one lay among the held atoms, or if it stood over 6 Å above the starting top. DFT calculated 21 of them and relaxed 8, with PET-MAD-S choosing the optimiser's steps. DFT ranked them without spin, apart from the few that had a search for lower states, and then tried 7 of the others again with spin. The lowest in this cell needn't be the real surface's form, nor one that it can reach.", "known_errors": "This kind's check against measurements passed for structures, and missed for energies and levels. In r²SCAN+rVV10, 25 bond lengths of adatoms on metals, Si and Ge were off by a mean 1.3% (0.03 Å), and the commonest site was right in all 30 layers, though for I on Ni(100) the lowest structure was a rebuilt one, and not the measured overlayer. It overbound H, O, Cl and I on metals by a mean 12% of the bond to the free atom (0.41 eV in 14 cases, against a mark of 8%), and by 28% in the four with a halogen. On those 14, rev-vdW-DF2 erred by 12% and RPBE by 5%. They take the lowest calculated coverage, which can be below the measured one. In r²SCAN+rVV10, eight changes of a work function, ionisation energy or electron affinity were off by a mean 38% (0.51 eV, against a mark of 25%), and 11 of 12 measured signs were right. The largest error was 87% (2.6 eV), for O on diamond, where the search found a rebuilt layer that the real surface needn't have. Against nine measured enthalpies of reactions among main-group gases, the bare electronic energies were off by a mean 2% (0.16 eV) in r²SCAN+rVV10, 8% in RPBE, 5% in rev-vdW-DF2 and 2% in HSE06. Against four of tungsten's fluorides, which also lack spin–orbit coupling, r²SCAN+rVV10 overbound by a mean 7% (0.9 eV). Removal energies haven't been checked against measurements, and aren't etch rates. They can jump by several eV between coverages, with how well the hole heals. Of about 1,600 whose remaining atoms another calculation also reached, a fifth were over 10% lower with the rest in its lowest known form. RPBE's removal energies can be far below the others'. In one test each on Si, TiN and HfO₂, relaxing the slabs in RPBE at its own volume raised them by 1, 5 and 19% (up to 0.65 eV), which closed under a fifth of that difference. A second search, twice as hard and from another seed, ended over 0.05 eV a cell above or below the first in 3 of 78 plain overlayers, and in 33 of 76 rebuilt layers. Those 33 differed by a median 3% of the mean reaction energy (0.04 eV), and four by over 10%. On the same structures and one k-point, VASP differed from our DFT code by a mean 0.7% in both 173 reaction energies (0.01 eV) and 100 removal energies (0.03 eV). Lower structures can still have been missed. A rebuilt layer's shift of levels depends on the structure that its search ended in, which all the methods share. In 76 such layers a second search moved it by a mean 22% (0.24 eV) in r²SCAN+rVV10, and by up to 2 eV, with a change of sign. It moved 78 plain overlayers' shifts by a mean 4%, and seven of those by 0.05 to 0.5 eV.", "lowest_structure_in_r²SCAN+rVV10": "Back bonds broken in the cell: 8. Added atoms that lie beneath a neighbour: 0. Atoms other than H, N, O, S and halogens that lie over 1.2 Å from the starting places that they best match: 4 Ir (up to 1.5 Å). New bonds among the surface's own atoms: 2 Ir–Ir.", "reaction_energies_eV (negative is downhill)": [{"reaction": "1/2 N₂(g) → N(surface)", "mean_from_the_starting_surface": {"r²SCAN+rVV10": -0.38, "RPBE": 0.09, "rev-vdW-DF2": -0.28}, "methods_on_its_sign": "they disagree, though the two with dispersion agree", "mean_from_1_to_4_in_the_cell": {"r²SCAN+rVV10": -0.41, "RPBE": 0.06, "rev-vdW-DF2": -0.3}}, {"reaction": "N(g) → N(surface)", "mean_from_the_starting_surface": {"r²SCAN+rVV10": -5.18, "RPBE": -4.97, "rev-vdW-DF2": -5.44}, "methods_on_its_sign": "they agree"}, {"reaction": "NH₃(g) → N(surface) + 3/2 H₂(g)", "mean_from_the_starting_surface": {"r²SCAN+rVV10": 0.61, "RPBE": 0.9, "rev-vdW-DF2": 0.56}, "methods_on_its_sign": "they agree"}], "taking_off_an_atom": {"about": "The energy to take one atom of the surface into the gas, alone or with ligands from within 5 Å. PET-MAD-S ranked up to 12 unlike atoms that have enough within that reach, mostly with only their own and the nearest others, and DFT relaxed what the easiest of those left behind. That had no further search, so each value is an upper bound on its reaction's energy in this cell. A lone atom was taken from a modified site. Bonds and moves are net changes, since a like atom can drop into the hole. Only these products were tried.", "from_this_surface": [{"leaves_as": "Ir(g)", "its_unpaired_electrons_in_r²SCAN+rVV10": 3, "energy_eV": {"r²SCAN+rVV10": 8.01, "RPBE": 6.77, "rev-vdW-DF2": 8.06}, "methods_on_the_sign": "they agree", "bonds_cut": {"Ir–Ir": 4, "Ir–N": 1}, "net_bonds_gained_by_the_rest": {"Ir–Ir": 1, "Ir–N": 1}, "atoms_tried": 5, "largest_move_of_the_rest_Å": 1.41}], "from_the_starting_surface": [{"leaves_as": "Ir(g)", "its_unpaired_electrons_in_r²SCAN+rVV10": 3, "energy_eV": {"r²SCAN+rVV10": 8.32, "RPBE": 7.08, "rev-vdW-DF2": 8.44}, "methods_on_the_sign": "they agree", "bonds_cut": {"Ir–Ir": 8}, "atoms_tried": 1, "largest_move_of_the_rest_Å": 0.06}]}, "the_modified_layer": {"about": "All in r²SCAN+rVV10, as means over each group. For the surface's own atoms, two numbers are the values before and after the modification. Bonds are judged by distance. A back bond joins two of the starting surface's atoms, other than H and terminal groups, and counts as broken once it's 25% longer or another atom has gone into it. ICOHP (more negative for a stronger covalent bond, and not a bond energy) and the bond order ICOBI come from our DFT code's own, still provisional projection, and compare only between bonds of the same elements. Bader's charges are left out where their basins are in doubt. Löwdin's depend on the projection, and show only trends.", "added_atoms": [{"atoms": "4 N, bonded to 3 Ir", "height_over_those_Å": 0.83, "Bader_charge_e": -0.82, "Löwdin_charge_e": -0.63, "N–Ir": {"length_Å": 1.929, "ICOHP_eV": -5.29, "ICOBI": 0.72}}], "lowest_and_highest_added_atom_over_the_starting_top_Å": [1.0, 1.18], "mean_distance_to_the_nearest_like_added_atom_Å": {"N": 3.29}, "the_surface's_atoms": [{"atoms": "8 Ir, bonded to 1 N of the added atoms", "rise_Å": 0.14, "Bader_charge_e": [-0.06, 0.23], "change_of_Löwdin_charge_e": 0.22, "back_bonds_an_atom": {"before": 8.0, "kept": 7.5, "broken": 0.5, "new": {"Ir": 0.2}}, "kept_back_bonds": {"to": "Ir", "length_Å": [2.675, 2.755], "ICOHP_eV": [-1.62, -1.36], "ICOBI": [0.298, 0.255]}}, {"atoms": "2 Ir, bonded to 2 N of the added atoms", "rise_Å": 0.51, "Bader_charge_e": [-0.06, 0.55], "change_of_Löwdin_charge_e": 0.44, "back_bonds_an_atom": {"before": 8.0, "kept": 6.0, "broken": 2.0, "new": {"Ir": 1.0}}, "kept_back_bonds": {"to": "Ir", "length_Å": [2.685, 2.834], "ICOHP_eV": [-1.64, -1.12], "ICOBI": [0.304, 0.222]}}], "broken_back_bonds_in_the_cell": 8}, "levels_eV": {"work_function_before_and_after": {"r²SCAN+rVV10": [5.73, 5.6], "RPBE": [5.4, 5.29], "rev-vdW-DF2": [5.8, 5.7]}, "its_change": {"r²SCAN+rVV10": -0.14, "RPBE": -0.11, "rev-vdW-DF2": -0.11}}, "other_structures": {"others_that_r²SCAN+rVV10_relaxed_to_within_0.01_to_0.2_eV_a_cell": 3, "some_with_other_sites_or_bonds (which needn't be the next lowest)": [{"r²SCAN+rVV10_energy_above_this_one_eV_a_cell": 0.35, "added_atoms": "4 N bonded to 4 Ir. Broken bonds of the surface's own: 0."}]}, "structure": {"about": "Relaxed in r²SCAN+rVV10, in Cartesian Å, and without its 32 deepest atoms.", "cell": [[10.844, 0.0, 0.0], [0.0, 10.844, 0.0], [0.0, 0.0, 27.0]], "added": ["N 2.70 2.16 10.76", "N 0.01 5.98 10.76", "N 9.42 3.01 10.59", "N 4.14 5.12 10.59"], "others": ["Ir 2.68 3.98 10.09", "Ir 0.03 4.15 10.09", "Ir 8.01 4.15 9.96", "Ir 5.54 3.98 9.96", "Ir 9.44 6.69 9.67", "Ir 4.12 1.44 9.67", "Ir 1.39 6.72 9.66", "Ir 1.32 1.41 9.66", "Ir 9.48 1.32 9.62", "Ir 4.07 6.81 9.62", "Ir 6.79 6.70 9.58", "Ir 6.76 1.43 9.58", "Ir 1.36 9.49 9.57", "Ir 6.78 9.49 9.56", "Ir 9.48 9.46 9.56", "Ir 4.07 9.52 9.56", "Ir 10.83 10.84 7.78", "Ir 2.73 8.14 7.77", "Ir 8.13 10.84 7.77", "Ir 5.42 8.13 7.77", "Ir 5.44 0.01 7.77", "Ir 8.12 8.13 7.77", "Ir 2.70 10.84 7.77", "Ir 0.01 8.14 7.77", "Ir 0.01 2.72 7.76", "Ir 2.71 5.42 7.76", "Ir 8.15 2.71 7.74", "Ir 5.41 5.42 7.74", "Ir 5.42 2.71 7.73", "Ir 8.14 5.43 7.73", "Ir 0.01 5.40 7.73", "Ir 2.70 2.73 7.73", "Ir 4.06 4.07 5.85", "Ir 9.49 4.07 5.85", "Ir 1.36 4.07 5.84", "Ir 9.49 1.35 5.84", "Ir 4.07 6.78 5.84", "Ir 6.78 4.07 5.83", "Ir 1.36 6.78 5.83", "Ir 1.36 1.35 5.83", "Ir 1.36 9.49 5.83", "Ir 6.78 6.77 5.83", "Ir 6.78 1.36 5.83", "Ir 4.06 1.35 5.83", "Ir 9.49 6.78 5.83", "Ir 4.07 9.51 5.83", "Ir 9.48 9.47 5.83", "Ir 6.78 9.49 5.79"]}, "run_times": ["r²SCAN+rVV10 relaxation of the starting surface in our DFT code, with other functionals' single points (80 atoms): 6,289 s on 16 vCPUs (Intel Xeon).", "r²SCAN+rVV10 relaxations of a gas in our DFT code, with other functionals' single points, 5 runs (1 to 4 atoms): 29 to 1,211 s each on 8 vCPUs (AMD EPYC, Intel Xeon).", "r²SCAN+rVV10 relaxations with the treatment undone, in our DFT code (80 atoms): 71 s on 32 vCPUs (AMD EPYC).", "r²SCAN+rVV10 relaxations of the surfaces that products leave behind, in our DFT code, with other functionals' single points, 2 runs (79 to 83 atoms): 1,375 to 1,577 s each on 32 vCPUs (Intel Xeon).", "basin hopping on the learned potentials PET-MAD-XS and PET-MAD-S (1.6), 2 runs (84 atoms): 997 to 1,527 s each on 16 vCPUs (AMD EPYC).", "random changes to structures, with no calculation: 6 s on 4 vCPUs (Intel Xeon).", "relaxations with a learned potential, and not DFT, 3 runs (84 atoms): 1 to 17 s each on one shared H100.", "r²SCAN+rVV10 relaxations of a coverage's candidates in our DFT code, with other functionals' single points, 3 runs (84 atoms): 2,621 to 9,290 s each on 32 vCPUs (AMD EPYC 9755, Intel Xeon)."]}